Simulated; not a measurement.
{"material": "amorphous Sb₂₉Ge₂₂Te₄₉", "family": "selector and phase-change alloys", "design": {"base": "Te", "second": "Sb", "second_percent": 29, "third": "Ge", "third_percent": 22, "fourth": null, "fourth_percent": 0}, "nominal_atomic_percent": {"Ge": 22.0, "Sb": 29.0, "Te": 49.0}, "method": "One cell of this glass, which learned potentials quenched from the melt and DFT then relaxed. One cell's values scatter about the glass's. The melts were cooled under a load, which was chosen to bring six trial glasses near their measured densities. So fast a quench leaves more disorder than a real glass has, and the composition may really crystallise or unmix. The cells were relaxed in r²SCAN+rVV10 at one k-point, without spin, first by VASP and then more tightly by our DFT code, which moved this cell's atoms by up to 0.20 Å. The density, the neighbours, the spectrum and HSE06's levels are our DFT code's, of the cells as it left them. The moduli, the formation energy and any dielectric constant are VASP's, of the cells as VASP had left them. A cell counts as relaxed if no force is over 0.15 eV/Å. A learned potential proposes how the ions follow a strain or a field, and directions in which it slides are pinned. That can leave one cell's modulus a fifth too high. The moduli are Voigt's averages, an upper bound. Neighbours are counted within 0.4 Å of the sum of their covalent radii but not across four-membered rings, and their means are over the atoms. The mean bond length averages each kind of bond's median. The formation energy is from the elements' crystals and molecules, whose runs had their own cutoff and k-meshes, with no correction. The electrons' responses are plain r²SCAN's. The spectrum is our DFT code's, of independent electrons on a 2×2×2 mesh, with the empty bands raised by HSE06's shift. Tauc's line is fitted where α is 100,000 to 400,000 per cm. The index is at 1550 nm, from that spectrum alone. The index leaves out the defects' absorption, below the Tauc gap or under 0.25 eV in r²SCAN. A nearly gapless cell's index can be a fifth from the others'. In plain r²SCAN this cell's gap is 0.26 eV at Γ, but 0.13 eV on the spectrum's mesh, so a gap at Γ overstates its band gap.", "check_against_measurements": {"summary": "Against measurements on chalcogenide films and glasses, this method's mean error, and its root-mean-square error in a change, were: density 3% low and 4% (32 cases, and 1 with no value); Young's modulus 14% low and 20% (32 cases); index 7% high and 11% (18 cases); dielectric constant κ 4% high and 24% (8 cases, and 2 with no value); Tauc gap 22% low and 29% (27 cases). Over amorphous materials of all sorts, they were 1% high and 2% for 50 bond lengths, and 1% high and 13% for 53 coordination numbers. Between like materials the Tauc gap did no better than predicting no change. There were too few cases to judge dielectric constant κ. No formation energy or thermal conductivity was compared. The check didn't have our DFT code's relaxation, spectra and levels, so the errors with those are untested.", "properties": {"density": {"bar": "met", "least_change_taken_as_resolved": "10%"}, "Young's modulus": {"bar": "missed, with an error in a change of 20%, against a bar of 13% and 44% for predicting no change", "least_change_taken_as_resolved": "22%"}, "refractive index": {"bar": "missed, with an error in a change of 11%, against a bar of 3.5% and 22% for predicting no change", "least_change_taken_as_resolved": "13%"}, "mean bond length": {"bar": "missed, with an error in a change of 2.7% among films, against a bar of 2% and 22% for predicting no change", "least_change_taken_as_resolved": "4%"}, "mean coordination number": {"bar": "missed, with an error in a change of 13% (15% among films), against a bar of 10% and 69% for predicting no change", "least_change_taken_as_resolved": "17%"}}, "failed": {"Tauc gap, between like materials": "an error in a change of 29%, against a bar of 9% and 24% for predicting no change"}}, "atoms_in_the_cell": {"Ge": 22, "Sb": 30, "Te": 50}, "density_g_per_cm3": 5.767, "youngs_modulus_gpa": null, "mean_coordination": 2.843, "mean_bond_length_angstrom": 2.804, "formation_energy_ev_per_atom": 0.052, "refractive_index": 4.934, "tauc_gap_ev": 0.604, "bulk_modulus_gpa": null, "shear_modulus_gpa": null, "hse06_gap_between_levels_at_gamma_ev": 0.418, "failures": ["It gave no response to a field. As VASP had left it, its gap in r²SCAN is under 0.25 eV, which is too narrow for a finite field."], "structure_from_the_learned_potential": {"cubic_cell_side_angstrom": 14.799, "positions_angstrom": {"Ge": [[13.663, 12.434, 9.782], [1.209, 8.669, 14.21], [0.702, 13.661, 13.667], [3.385, 14.064, 4.257], [0.722, 2.162, 4.824], [0.964, 2.504, 11.8], [11.676, 4.486, 8.937], [2.966, 12.894, 14.242], [1.933, 6.49, 2.439], [2.755, 12.123, 7.963], [5.003, 11.567, 10.882], [2.838, 2.128, 13.512], [6.927, 1.334, 2.845], [6.961, 6.606, 4.837], [12.105, 3.854, 12.718], [9.378, 10.072, 3.4], [13.548, 5.763, 12.299], [11.674, 1.527, 5.91], [12.887, 8.827, 4.317], [10.47, 3.343, 10.9], [14.507, 6.641, 14.307], [10.453, 14.15, 11.318]], "Sb": [[0.171, 11.874, 5.486], [1.416, 13.429, 11.007], [5.412, 9.707, 2.554], [6.14, 0.87, 0.262], [1.202, 1.111, 9.553], [12.512, 6.49, 1.239], [8.553, 13.563, 0.728], [3.465, 4.868, 4.04], [1.136, 8.518, 9.5], [4.996, 3.567, 0.681], [8.87, 6.819, 14.085], [8.349, 2.461, 13.657], [3.115, 6.808, 13.447], [6.168, 10.996, 0.065], [4.085, 6.052, 7.646], [12.709, 5.307, 5.299], [12.167, 7.808, 11.324], [12.159, 2.333, 2.271], [6.231, 4.308, 6.883], [7.395, 10.092, 10.906], [8.117, 14.217, 9.93], [13.526, 1.598, 12.975], [6.712, 11.073, 6.686], [4.109, 2.24, 6.426], [1.453, 9.975, 3.689], [12.869, 12.19, 2.039], [9.194, 7.566, 8.539], [10.238, 13.93, 6.618], [4.106, 1.505, 9.277], [6.809, 4.409, 9.755]], "Te": [[10.459, 0.116, 13.878], [0.135, 9.616, 11.91], [1.114, 0.955, 0.47], [9.204, 1.366, 7.914], [12.951, 13.785, 7.552], [10.886, 7.233, 4.169], [1.575, 4.885, 0.157], [11.334, 8.474, 14.248], [12.7, 6.889, 8.579], [9.677, 6.172, 11.388], [3.921, 14.569, 12.434], [13.332, 2.963, 7.441], [10.795, 4.38, 0.148], [1.796, 0.125, 6.33], [7.562, 12.568, 12.345], [9.42, 0.365, 2.93], [1.832, 4.599, 6.361], [6.9, 1.614, 11.349], [5.139, 13.336, 8.469], [6.662, 8.539, 13.178], [6.451, 7.326, 9.311], [4.338, 7.128, 1.207], [11.363, 11.731, 10.946], [0.551, 4.874, 10.682], [3.655, 9.799, 9.077], [6.515, 4.772, 13.386], [14.138, 4.364, 2.986], [4.478, 7.645, 5.135], [4.52, 13.167, 1.522], [13.427, 12.198, 14.028], [14.115, 10.259, 8.219], [13.444, 0.434, 4.004], [4.026, 4.272, 10.308], [2.768, 2.137, 2.98], [10.038, 11.168, 0.906], [5.951, 0.257, 5.205], [3.588, 11.48, 5.401], [13.846, 9.435, 1.938], [7.286, 11.823, 3.898], [9.54, 4.971, 7.403], [10.514, 3.467, 4.318], [8.314, 8.7, 6.023], [3.769, 10.544, 13.371], [12.183, 11.179, 5.123], [7.01, 3.943, 2.74], [12.285, 1.047, 10.429], [0.048, 7.587, 5.469], [7.736, 8.06, 2.363], [9.121, 11.64, 8.156], [0.941, 12.703, 2.747]]}}, "structure_relaxed_by_dft": {"cubic_cell_side_angstrom": 14.961, "positions_angstrom": {"Ge": [[13.852, 12.579, 9.903], [1.226, 8.741, 14.379], [0.731, 13.793, 13.732], [3.494, 14.261, 4.208], [0.62, 2.176, 4.733], [0.985, 2.533, 11.976], [11.716, 4.574, 9.096], [3.05, 13.003, 14.315], [2.009, 6.68, 2.374], [2.906, 12.379, 7.998], [5.094, 11.68, 10.875], [2.883, 2.141, 13.681], [7.05, 1.354, 2.86], [6.809, 6.886, 5.012], [12.279, 3.89, 12.862], [9.442, 10.113, 3.564], [13.724, 5.804, 12.472], [11.697, 1.555, 6.251], [12.968, 8.911, 4.329], [10.542, 3.438, 11.093], [14.667, 6.723, 14.481], [10.694, 14.305, 11.582]], "Sb": [[0.159, 11.9, 5.486], [1.577, 13.579, 11.104], [5.401, 9.633, 2.464], [6.274, 0.879, 0.263], [1.174, 1.121, 9.722], [12.695, 6.524, 1.261], [8.721, 13.692, 0.836], [3.41, 4.888, 3.955], [1.178, 8.677, 9.613], [5.102, 3.558, 0.693], [9.055, 6.792, 14.238], [8.441, 2.499, 13.877], [3.127, 6.915, 13.576], [6.216, 10.977, 0.025], [4.065, 6.174, 7.569], [12.922, 5.379, 5.272], [12.318, 7.86, 11.54], [12.174, 2.272, 2.49], [6.197, 4.443, 6.631], [7.563, 10.303, 11.073], [8.331, 14.379, 10.29], [13.66, 1.622, 13.122], [6.741, 11.249, 6.756], [3.989, 2.262, 6.506], [1.419, 10.121, 3.562], [13.03, 12.345, 1.98], [9.289, 7.728, 8.679], [10.359, 13.847, 6.721], [4.062, 1.569, 9.363], [6.891, 4.502, 9.507]], "Te": [[10.593, 0.12, 14.148], [0.257, 9.757, 12.055], [1.156, 0.894, 0.404], [9.404, 1.239, 7.992], [13.045, 13.933, 7.669], [10.996, 7.249, 4.279], [1.622, 4.996, 0.152], [11.361, 8.534, 14.55], [12.689, 7.016, 8.798], [9.815, 6.219, 11.543], [3.944, 14.792, 12.528], [13.378, 3.079, 7.663], [10.996, 4.468, 0.142], [1.917, 0.232, 6.306], [7.604, 12.687, 12.573], [9.509, 0.309, 3.072], [1.85, 4.625, 6.337], [7.12, 1.613, 11.548], [5.374, 13.433, 8.488], [6.832, 8.614, 13.249], [6.474, 7.313, 9.392], [4.469, 7.13, 1.17], [11.524, 11.868, 11.094], [0.624, 4.942, 10.886], [3.683, 9.936, 9.054], [6.543, 4.709, 13.491], [14.234, 4.322, 2.934], [4.381, 7.942, 5.213], [4.556, 13.259, 1.461], [13.582, 12.346, 14.144], [14.301, 10.393, 8.333], [13.624, 0.4, 4.043], [4.082, 4.289, 10.211], [2.687, 2.305, 2.919], [10.074, 11.222, 1.05], [5.954, 0.323, 5.186], [3.562, 11.749, 5.369], [13.943, 9.573, 1.927], [7.423, 11.937, 4.017], [9.562, 5.111, 7.579], [10.579, 3.441, 4.544], [8.346, 8.789, 6.194], [3.872, 10.643, 13.426], [12.307, 11.263, 5.194], [7.173, 3.955, 2.741], [12.441, 1.057, 10.579], [14.946, 7.637, 5.435], [7.752, 8.085, 2.521], [9.214, 11.716, 8.272], [0.901, 12.855, 2.736]]}}, "structure_as_vasp_had_left_it": {"cubic_cell_side_angstrom": 14.96, "positions_angstrom": {"Ge": [[13.878, 12.603, 9.89], [1.239, 8.752, 14.39], [0.675, 13.832, 13.695], [3.465, 14.203, 4.23], [0.607, 2.181, 4.803], [1.0, 2.548, 11.973], [11.744, 4.549, 9.072], [2.996, 13.015, 14.286], [2.018, 6.713, 2.384], [2.916, 12.382, 8.043], [5.15, 11.697, 10.89], [2.883, 2.136, 13.692], [7.049, 1.341, 2.892], [6.851, 6.728, 4.904], [12.275, 3.893, 12.862], [9.433, 10.097, 3.607], [13.711, 5.825, 12.5], [11.76, 1.537, 6.208], [12.985, 8.928, 4.329], [10.565, 3.408, 11.069], [14.635, 6.753, 14.522], [10.702, 14.32, 11.576]], "Sb": [[0.183, 11.915, 5.48], [1.554, 13.598, 11.058], [5.394, 9.613, 2.477], [6.268, 0.842, 0.304], [1.184, 1.164, 9.687], [12.627, 6.521, 1.276], [8.746, 13.682, 0.835], [3.403, 4.905, 3.961], [1.187, 8.68, 9.624], [5.011, 3.504, 0.712], [9.004, 6.811, 14.194], [8.427, 2.501, 13.86], [3.093, 6.876, 13.564], [6.166, 11.029, 0.032], [4.099, 6.145, 7.598], [12.905, 5.389, 5.281], [12.299, 7.862, 11.524], [12.157, 2.288, 2.461], [6.237, 4.395, 6.72], [7.627, 10.309, 11.087], [8.336, 14.379, 10.265], [13.674, 1.622, 13.12], [6.735, 11.222, 6.76], [4.021, 2.278, 6.451], [1.417, 10.13, 3.531], [12.994, 12.369, 2.001], [9.313, 7.716, 8.63], [10.381, 13.855, 6.715], [4.082, 1.588, 9.326], [6.91, 4.509, 9.602]], "Te": [[10.61, 0.145, 14.146], [0.255, 9.771, 12.064], [1.143, 0.9, 0.421], [9.391, 1.198, 8.036], [13.087, 13.944, 7.641], [10.985, 7.294, 4.311], [1.579, 4.999, 0.184], [11.311, 8.534, 14.521], [12.712, 6.998, 8.784], [9.812, 6.218, 11.504], [3.952, 14.794, 12.527], [13.441, 3.082, 7.624], [10.947, 4.447, 0.127], [1.914, 0.2, 6.32], [7.642, 12.68, 12.615], [9.508, 0.304, 3.089], [1.851, 4.645, 6.354], [7.102, 1.622, 11.515], [5.401, 13.436, 8.507], [6.795, 8.629, 13.238], [6.505, 7.334, 9.385], [4.483, 7.115, 1.155], [11.557, 11.888, 11.087], [0.66, 4.991, 10.943], [3.705, 9.939, 9.088], [6.484, 4.668, 13.516], [14.203, 4.347, 2.929], [4.417, 7.837, 5.163], [4.55, 13.326, 1.421], [13.569, 12.332, 14.151], [14.323, 10.409, 8.331], [13.569, 0.416, 4.09], [4.086, 4.299, 10.24], [2.633, 2.281, 2.944], [10.13, 11.243, 1.084], [5.956, 0.3, 5.204], [3.566, 11.705, 5.42], [13.927, 9.597, 1.908], [7.403, 11.933, 4.025], [9.57, 5.071, 7.577], [10.577, 3.453, 4.526], [8.276, 8.729, 6.143], [3.845, 10.647, 13.417], [12.314, 11.284, 5.178], [7.152, 3.943, 2.725], [12.456, 1.068, 10.562], [0.001, 7.64, 5.429], [7.791, 8.146, 2.413], [9.224, 11.692, 8.248], [0.921, 12.886, 2.745]]}}, "notes_on_the_results": {"why_null": "Values of youngs_modulus_gpa, bulk_modulus_gpa and shear_modulus_gpa that aren't known to be sound are left out."}, "run_times": ["melt and quench on a learned NEP in LAMMPS, and an anneal on PET-MAD-S 1.6, 6 runs (98 to 102 atoms): 733 to 1,101 s each on 4 vCPUs (Intel Xeon).", "r²SCAN+rVV10 relaxation in our DFT code, 6 runs (98 to 102 atoms): 64 to 109 s each on 8 vCPUs (AMD EPYC).", "r²SCAN optical spectrum and HSE06 levels in our DFT code, 6 runs (98 to 102 atoms): 116 to 382 s each on 16 vCPUs (AMD EPYC, Intel Xeon)."]}